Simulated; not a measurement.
{"formula": "Pa2OF8", "space_group": "C2/m", "property": "relaxed structure and formation energy", "method": {"name": "r²SCAN", "program": "dft", "known_error": "On compounds of Pa to Cm in our tests, with or without rVV10, it missed over 50 measured formation enthalpies by 0.07 to 0.08 eV per atom and 147 volumes by 2.2% on average. Its competing phases and elements may have used any of our builds. Put on one zero, their energies agreed within 0.13 meV per atom in nine of ten, but about one magnetic run in fifty ended in another state."}, "notes": ["A learned potential took the relaxation's first steps, and DFT finished it. No distortion of lower symmetry was looked for, except any that an order of spins or orbitals brings, so the crystal may be unstable against one.", "The values with spin–orbit coupling rest on a further run, with no atom moved. All the others leave it out. With Pa to Cm we haven't tested the coupling's effect on the formation energy against measurement, and it can differ much between functionals and between programs.", "The hull is built from a list of measured and predicted phases of these elements, in the same method. Most of those were relaxed by a learned potential and then loosely by DFT, which in a few left the potential's cell as it was.", "In our tests the cohesive energies of Th to Cm missed by up to 1 eV per atom.", "A label such as F1 counts that element's sites, in the structure's order.", "The formation energy is relative to tetragonal Pa, O₂ molecules and F₂ molecules.", "Our list of phases has no other structure of this formula, so none was compared.", "Few compounds of Pa have been made, so a missing competing phase is likelier than usual.", "Protactinium has no stable isotope, so this crystal is radioactive.", "Where empty 5f levels set the gap, that in r²SCAN can be far narrower than a hybrid functional's, and we haven't tested it against measurement.", "With spin–orbit coupling a gap in r²SCAN is usually too narrow, so it needn't be nearer the real one than the gap without."], "structure": {"cell": {"a": 9.861, "b": 7.646, "c": 4.488, "beta": 92.43}, "sites": [["Pa", "4i", 0.2097, 0, 0.0524], ["O", "2a", 0, 0, 0], ["F", "4i", 0.1626, 0, 0.5455], ["F", "4i", 0.3968, 0, 0.2524], ["F", "8j", 0.1712, 0.2781, 0.1933]], "relaxed_in": "r²SCAN", "before_relaxation": {"source": "a calculated one from the Alexandria database", "space_group": "C2/m", "cell": {"a": 10.194, "b": 7.64, "c": 4.525, "beta": 93.52}, "sites": [["Pa", "4i", 0.2049, 0, 0.0608], ["O", "2a", 0, 0, 0], ["F", "4i", 0.1587, 0, 0.5519], ["F", "4i", 0.3879, 0, 0.2664], ["F", "8j", 0.1717, 0.2793, 0.187]]}}, "values": {"formation_energy_eV_per_atom": -3.995, "energy_above_hull_meV_per_atom": 24, "cohesive_energy_eV_per_atom": 6.05, "band_gap_eV": 3.93, "gap_is_direct": false, "least_direct_gap_eV": 4.0, "density_g_per_cm3": 6.19, "volume_Å3_per_atom": 15.37, "magnetic_order": "none", "formation_energy_with_spin_orbit_eV_per_atom": -4.013, "band_gap_with_spin_orbit_eV": 3.67, "least_direct_gap_with_spin_orbit_eV": 3.73, "dimensions_of_bonding": 3, "is_polar": false, "nearest_neighbours_Å": {"Pa–F": 2.02, "Pa–O": 2.07}, "neighbours": {"Pa": "7 F at 2.02 to 2.36 Å and 1 O at 2.07 Å [distorted PaF₇O triangular dodecahedron]", "O": "2 Pa at 2.07 Å (180° apart)", "F1": "2 Pa at 2.28 and 2.30 Å (157° apart)", "F2": "1 Pa at 2.02 Å", "F3": "2 Pa at 2.25 and 2.36 Å (117° apart)"}, "shortest_distances_of_other_pairs_Å": {"Pa–Pa": 3.94}, "lowest_mixture_of_other_formulas": [{"formula": "PaF5", "space_group": "I-42d", "share_of_atoms": 0.545, "formation_energy_eV_per_atom": -4.028, "structure_is_from": "our own calculations"}, {"formula": "PaOF3", "space_group": "P2_12_12_1", "share_of_atoms": 0.455, "formation_energy_eV_per_atom": -4.008, "structure_is_from": "our own calculations"}], "energy_above_that_mixture_meV_per_atom": 24}, "notes_on_the_results": {"notes": ["Through its 1 O and 7 F, Pa shares edges with 2 Pa, and corners with 3 Pa.", "No moments survive from a start with parallel spins.", "The band gap is indirect, from the zone-boundary point k = (0, 0, 0.5) to the zone-boundary point k = (1, 0, −0.5). The least direct gap lies at the zone-boundary point k = (0, 0, 0.5). Here k is in the reciprocal axes of the conventional cell."]}, "run_times": {"relaxation_and_ground_state": ["The learned potential PET-MAD, first guess at the structure, which DFT may not use (11 atoms): 10 s on 4 vCPUs (AMD EPYC).", "r²SCAN single point, 3 runs (11 atoms): from 6 s (45 k-points) to 20 s (224 k-points) on 4 vCPUs (Intel Xeon), summing to 43 s.", "r²SCAN relaxation (11 atoms, 54 k-points, 9 steps): 20 s on 4 vCPUs (Intel Xeon).", "r²SCAN single point with band energies (11 atoms, 54 k-points, bands at 119 k-points): 7 s on 16 vCPUs (AMD EPYC).", "r²SCAN single point with band energies, 2 runs (11 atoms, 54 k-points): 12 s (bands at 33 k-points) and 13 s (bands at 30 k-points) on 4 vCPUs (Intel Xeon).", "r²SCAN+SOC single point with band energies, 2 runs (11 atoms, 45 k-points): 6 s (with a search for the band edges over many further k-points) and 12 s (bands at 12 k-points) on 16 vCPUs.", "Together these used 13 vCPU-minutes."]}}